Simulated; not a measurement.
{"formula": "Ca4Ga2Sn5", "space_group": "P2/m", "property": "orbital make-up of the electronic states", "method": {"name": "r²SCAN, with Löwdin's projections of the states", "program": "our DFT code", "known_error": "In our tests on 61 crystals, our DFT code and VASP agreed within 0.05 eV on a centre and 1 point on a share nine times in ten, but another choice of orbitals often changes a share by 10 to 60% of itself, and typically moves a centre by 0.1 eV, or by 0.3 for an early metal's d and 0.7 for a metal's p."}, "notes": ["Our DFT code projects the states on free atoms' orbitals, made orthogonal by Löwdin's method, and our own script averages over energy, so counts and shares are approximate.", "A shell's centre is the mean energy of the middle 80% of its filled states, over all its element's atoms, and its marks are the means around their 10% and 90% points. Its count includes its share of the bonds, so a formally empty shell has one too.", "Energies are from the Fermi level, and states are counted down to −17 eV. A shell may have gaps between its marks, so its centre is a mean and needn't be a level. Weight in a distant band can pull a mark far out, and the centre too.", "Densities of states are of both spins, and are converged to about 5%, except beside narrow peaks and in dips. Those at the Fermi level are averaged over about 0.1 eV, so beside a steep edge they take in its tail.", "The rest of the states lies in shells that aren't named, such as most elements' outer s, or in no orbital, as between the atoms. Most metals' empty p shells aren't projected on, so their neighbours' counts and shares take in part of that weight.", "The empty d shell of Ca is projected on for the shares, and not for the counts.", "The d shell of Ca is wide enough to take in part of the neighbours' states, so its weight at the Fermi level can be too high.", "These states are calculated without spin–orbit coupling, which would split Sn 5p."], "values": {"filled_shells": {"Ga 4s": {"electrons_per_atom": 1.3, "centre_eV": -6.2, "lower_mark_eV": -8.8, "upper_mark_eV": -2.2}, "Ga 4p": {"electrons_per_atom": 2.5, "centre_eV": -2.69, "lower_mark_eV": -7.3, "upper_mark_eV": -0.4}, "Sn 5s": {"electrons_per_atom": 1.6, "centre_eV": -7.13, "lower_mark_eV": -9.3, "upper_mark_eV": -2.8}, "Sn 5p": {"electrons_per_atom": 3.0, "centre_eV": -2.43, "lower_mark_eV": -6.1, "upper_mark_eV": -0.6}}, "states_at_the_fermi_level_per_eV_per_atom": 0.39, "mean_states_per_eV_per_atom_in_ranges_from_the_fermi_level": {"−1.5 to 0 eV": 0.46, "−0.3 to 0 eV": 0.4, "0 to 0.3 eV": 0.41, "0 to 1.5 eV": 0.43}, "shares_at_the_fermi_level_percent": {"Sn 5p": 41, "Ca 3d": 26, "Ga 4p": 18, "Sn 5s": 8, "Ga 4s": 3, "the rest": 5}, "states_at_the_fermi_level_per_eV_per_atom_of_its_element": {"Ca 3d": 0.28, "Ga 4s": 0.055, "Ga 4p": 0.39, "Sn 5s": 0.067, "Sn 5p": 0.36}}, "structure": {"cell": {"a": 7.962, "b": 3.482, "c": 10.217, "beta": 93.49}, "sites": [["Ca", "2m", 0.2249, 0, 0.5636], ["Ca", "2m", 0.326, 0, 0.1127], ["Ga", "2n", 0.4415, 0.5, 0.3743], ["Sn", "1b", 0, 0.5, 0], ["Sn", "2n", 0.0823, 0.5, 0.3041], ["Sn", "2n", 0.3193, 0.5, 0.8294]], "relaxed_in": "r²SCAN", "starting_structure": "a calculated one from the Alexandria database"}, "ground_state": {"method": "r²SCAN", "program": "our DFT code", "energy_above_hull_meV_per_atom": 125, "magnetic_order": "none"}, "notes_on_the_results": {"notes": ["Within 1.5 eV of the Fermi level the density of states, per eV and atom and averaged over about 0.1 eV, is highest (0.54) at −0.55 eV. Within 1.5 eV of the Fermi level it is lowest (0.38) at +1.45 eV."]}, "run_times": {"this_property": ["Our DFT code, r²SCAN single point with density of states, 2 runs (11 atoms, 200 k-points, 1,197-point k-mesh for the density of states): 83 to 97 s each on 16 vCPUs (Intel Xeon).", "Of these, the runs added for the analysis of the shells (methods run: r²SCAN) used 26 vCPU-minutes.", "Of these, the runs added for the analysis of the Fermi level (methods run: r²SCAN) used 22 vCPU-minutes.", "A calculation may also rest on runs that weren't added for it."]}}